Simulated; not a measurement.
{"formula": "Li2CeSe3", "space_group": "C2/m", "property": "electric field gradients and quadrupole couplings", "method": {"name": "r²SCAN", "program": "dft", "known_error": "In our tests on 74 crystals, 83 quadrupole couplings of various elements lay typically 10% from the measured ones, and within 25% four times in five, though small ones can be far off."}, "notes": ["The gradients are for atoms at rest. Vzz is the tensor's principal value of largest size. A coupling is the size of eQVzz/h, for the isotope's tabulated quadrupole moment Q (Stone, IAEA, INDC(NDS)-0833, 2021). A site's number counts its element's sites in the structure's order.", "Spin–orbit coupling is left out, which can move the gradients at and beside Ce. In our tests it moved some heavy elements' by next to nothing, and Bi's in Bi₂Se₃ by over half.", "The remaining notes are on the crystal's structure and ground state.", "r²SCAN leaves the 4f electron of trivalent Ce at the Fermi level, which can make an insulator a metal. A partly filled 4f shell has several states in r²SCAN, and a calculation can end in one that is up to 0.1 eV per atom above the lowest."], "caution": "Some of these results are doubtful; see the notes after them.", "structure": {"cell": {"a": 7.08, "b": 12.25, "c": 6.821, "beta": 110.32}, "sites": [["Li", "2a", 0, 0, 0], ["Li", "2d", 0, 0.5, 0.5], ["Li", "4g", 0, 0.3323, 0], ["Ce", "4h", 0, 0.1666, 0.5], ["Se", "4i", 0.2456, 0, 0.7547], ["Se", "8j", 0.2476, 0.1689, 0.2499]], "relaxed_in": "r²SCAN", "starting_structure": "a calculated one from the Alexandria database"}, "values": {"sites": {"Li1": {"Vzz_1e21_V_per_m2": -0.039, "asymmetry": 0.29, "Vzz_axis": "towards a neighbouring Se", "isotope": "7Li", "quadrupole_coupling_size_MHz": 0.038, "highest_NQR_line_MHz": 0.019}, "Li2": {"Vzz_1e21_V_per_m2": 0.015, "asymmetry": 0.4, "Vzz_axis": "at 63° to its shortest bond (to Se)", "isotope": "7Li", "quadrupole_coupling_size_MHz": 0.014, "highest_NQR_line_MHz": 0.007}, "Li3": {"Vzz_1e21_V_per_m2": 0.021, "asymmetry": 0.1, "Vzz_axis": "at 82° to its shortest bond (to Se)", "isotope": "7Li", "quadrupole_coupling_size_MHz": 0.02, "highest_NQR_line_MHz": 0.01}, "Ce": {"Vzz_1e21_V_per_m2": 3.15, "asymmetry": 0.05}, "Se1": {"Vzz_1e21_V_per_m2": -1.23, "asymmetry": 0.73}, "Se2": {"Vzz_1e21_V_per_m2": -1.27, "asymmetry": 0.95}}}, "ground_state": {"method": "r²SCAN", "program": "dft", "energy_above_hull_meV_per_atom": 33, "magnetic_order": "none"}, "notes_on_the_results": {"notes": ["Where the asymmetry is near 1, Vzz's sign and axis say little.", "The remaining notes are on the crystal's structure and ground state.", "At its size, the gap in r²SCAN is typically 20 to 40% too narrow, by our tests, and can be under half the real one.", "Its Ce comes out tetravalent, with no moment, which is doubtful in a compound without N, O, F or Cl: in our tests Ce was trivalent in all 30 such compounds that had a gap and a measured structure, though most of their formulas ask for that. So the real crystal, if it exists, may have moments on Ce, and then a narrower gap or none, whatever the method's usual error."]}, "run_times": {"this_property": ["r²SCAN single point with electric field gradients (12 atoms, 135 k-points): 31 s on 4 vCPUs (AMD EPYC)."]}}